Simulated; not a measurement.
{"formula": "Nb4Ni4Si7", "space_group": "I4/mmm", "property": "orbital make-up of the electronic states", "method": {"name": "r²SCAN, with Löwdin's projections of the states", "program": "our DFT code", "known_error": "In our tests on 61 crystals, our DFT code and VASP agreed within 0.05 eV on a centre and 1 point on a share nine times in ten, but another choice of orbitals often changes a share by 10 to 60% of itself, and typically moves a centre by 0.1 eV, or by 0.3 for an early metal's d and 0.7 for a metal's p."}, "notes": ["Our DFT code projects the states on free atoms' orbitals, made orthogonal by Löwdin's method, and our own script averages over energy, so counts and shares are approximate.", "A shell's centre is the mean energy of the middle 80% of its filled states, over all its element's atoms, and its marks are the means around their 10% and 90% points. Its count includes its share of the bonds, so a formally empty shell has one too.", "Energies are from the Fermi level, and states are counted down to −12 eV, or −17 for Nb 4d and Si 3p. A shell may have gaps between its marks, so its centre is a mean and needn't be a level. Weight in a distant band can pull a mark far out, and the centre too.", "Densities of states are of both spins, and are converged to about 5%, except beside narrow peaks and in dips. Those at the Fermi level are averaged over about 0.1 eV, so beside a steep edge they take in its tail.", "The rest of the states lies in shells that aren't named, such as most elements' outer s, or in no orbital, as between the atoms. Most metals' empty p shells aren't projected on, so their neighbours' counts and shares take in part of that weight."], "values": {"filled_shells": {"Nb 4d": {"electrons_per_atom": 4.5, "centre_eV": -2.89, "lower_mark_eV": -7.0, "upper_mark_eV": -0.5}, "Ni 3d": {"electrons_per_atom": 8.9, "centre_eV": -3.15, "lower_mark_eV": -5.1, "upper_mark_eV": -1.4}, "Si 3p": {"electrons_per_atom": 2.9, "centre_eV": -4.72, "lower_mark_eV": -8.9, "upper_mark_eV": -1.7}}, "states_at_the_fermi_level_per_eV_per_atom": 0.43, "mean_states_per_eV_per_atom_in_ranges_from_the_fermi_level": {"−1.5 to 0 eV": 0.47, "−0.3 to 0 eV": 0.39, "0 to 0.3 eV": 0.35, "0 to 1.5 eV": 0.45}, "shares_at_the_fermi_level_percent": {"Nb 4d": 58, "Ni 3d": 19, "Si 3p": 15, "the rest": 8}, "states_at_the_fermi_level_per_eV_per_atom_of_its_element": {"Nb 4d": 0.94, "Ni 3d": 0.31, "Si 3p": 0.14}}, "structure": {"cell": {"a": 12.552, "c": 4.98}, "sites": [["Nb", "8h", 0.3649, 0.3649, 0], ["Nb", "8i", 0.1918, 0, 0], ["Ni", "16k", 0.148, 0.648, 0.25], ["Si", "4e", 0, 0, 0.2505], ["Si", "8h", 0.2084, 0.2084, 0], ["Si", "8i", 0.4068, 0, 0], ["Si", "8j", 0.2075, 0.5, 0]], "relaxed_in": "r²SCAN", "starting_structure": "a calculated one from the Materials Project"}, "ground_state": {"method": "r²SCAN", "program": "our DFT code", "energy_above_hull_meV_per_atom": 0, "magnetic_order": "none"}, "notes_on_the_results": {"notes": ["Within 1.5 eV of the Fermi level the density of states, per eV and atom and averaged over about 0.1 eV, is highest (0.66) at −0.75 eV. Within 1.5 eV of the Fermi level it is lowest (0.28) at +0.30 eV."]}, "run_times": {"this_property": ["Our DFT code, r²SCAN single point with density of states (30 atoms, 8×8×8 k-mesh, 14×14×14 k-mesh for the density of states): 2.1 min on 16 vCPUs (AMD EPYC)."]}}